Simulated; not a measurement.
{"formula": "BiSbSe3", "space_group": "Pnma", "property": "Mössbauer parameters", "of": {"nucleus": "121Sb"}, "method": {"name": "r²SCAN+rVV10", "program": "dft", "known_error": "In our tests its isomer shifts missed 16 measured ones by 0.5 mm/s on average, and its quadrupole couplings missed 83 measured ones of various elements, three of them Sb's, by 10% in the median."}, "notes": ["The parameters are for atoms at rest. Velocities are for the γ ray of 37.13 keV. The coupling is eQVzz, for the ground level's tabulated quadrupole moment Q of −543 mb (Stone, IAEA, INDC(NDS)-0833, 2021).", "The isomer shift is against InSb, from the density at the nucleus by a straight line that is fitted to the measured shifts of 16 sites. In our tests that line put InSb itself at +0.47 mm/s, and not at zero. How well it ranks similar crystals hasn't been tested.", "Spin–orbit coupling is left out, which can move the gradients at and beside Bi and Sb. In our tests it moved some heavy elements' by next to nothing, and Bi's in Bi₂Se₃ by over half.", "The remaining notes are on the crystal's structure and ground state.", "The ground state's band edges weren't searched for again with spin–orbit coupling, so its gap with that may be too wide. The ground state's two gaps alone don't show whether spin–orbit coupling has inverted the bands.", "Without spin–orbit coupling, the gap in r²SCAN+rVV10 of a compound of Pb, Bi or Po can be far wider than the real one, as it is in PbTe and Bi₂Te₃.", "With spin–orbit coupling a gap in r²SCAN+rVV10 is usually too narrow, unless the bands are inverted, so it needn't be nearer the real one than the gap without."], "structure": {"cell": {"a": 10.868, "b": 4.076, "c": 13.413}, "sites": [["Bi", "4c", 0.163, 0.25, 0.0378], ["Sb", "4c", 0.0363, 0.25, 0.6367], ["Se", "4c", 0.1457, 0.25, 0.4605], ["Se", "4c", 0.3183, 0.25, 0.2102], ["Se", "4c", 0.4741, 0.25, 0.6293]], "relaxed_in": "r²SCAN+rVV10", "starting_structure": "a calculated one from the Alexandria database"}, "values": {"sites": {"Sb": {"isomer_shift_mm_per_s": -6.42, "quadrupole_coupling_mm_per_s": 5.97, "Vzz_1e21_V_per_m2": -13.6, "asymmetry": 0.13, "Vzz_axis": "at 34° to its shortest bond (to Se)"}}}, "ground_state": {"method": "r²SCAN+rVV10", "program": "dft", "energy_above_hull_meV_per_atom": 13, "magnetic_order": "none"}, "notes_on_the_results": {"notes": ["By Löwdin's projections, Sb's valence shell holds 1.90 s and 2.47 p electrons, of which the p orbital along the axis of Vzz holds 0.89 electrons, and the two across it 0.79 each on average. These counts move charge from anions to cations, so they compare only between sites with like neighbours, and to about 0.03 electron. In our tests an imbalance of under 0.2 electron followed the gradient poorly. In a few test crystals an s electron was worth about −19 mm/s of shift, and a p electron +1.", "The remaining notes are on the crystal's structure and ground state.", "Another structure of this formula, one from the Materials Project in space group Pnma too but with its atoms arranged differently, lies 8 meV per atom below the crystal."]}, "run_times": {"this_property": ["r²SCAN+rVV10 single point with electric field gradients (20 atoms, 72 k-points): 15 s on 16 vCPUs (AMD EPYC).", "r²SCAN+rVV10 single point (20 atoms, 72 k-points): 19 s on 16 vCPUs (AMD EPYC).", "Together these used 9.1 vCPU-minutes."]}}